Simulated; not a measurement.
{"formula": "YIr5Si2", "space_group": "Immm", "property": "Bader charges", "method": {"name": "r²SCAN, with Bader's analysis of the density", "program": "our DFT code", "known_error": "In our tests on over 100 crystals, our DFT code's and VASP's mean charges of an element differed by 0.01 e in the median, and by about 0.3 e at most, in perchlorates, where our DFT code's match a calculation with all the electrons."}, "notes": ["Sites are numbered by element in the order of the structure's list, and are given only where an element's atoms differ by 0.05 e or more.", "A Bader charge is not an oxidation state: in a salt it's usually smaller, and in an alloy it also counts how the atoms share the space.", "Our own script averages the atoms' charges, and gives any maximum of the density on a bond between two like atoms of a non-metal or metalloid to those atoms.", "Electrons between the atoms, as in an electride, count as an atom's unless the density has a maximum there.", "The values leave out spin–orbit coupling."], "structure": {"cell": {"a": 3.853, "b": 6.832, "c": 9.565}, "sites": [["Y", "2a", 0, 0, 0], ["Ir", "2d", 0.5, 0, 0.5], ["Ir", "8l", 0, 0.2007, 0.356], ["Si", "4j", 0.5, 0, 0.2553]], "relaxed_in": "r²SCAN", "starting_structure": "a calculated one from the Alexandria database"}, "values": {"mean_charges_e": {"Y": 1.87, "Ir": -1.01, "Si": 1.59}, "charges_of_unlike_sites_e": {"Ir1": -0.89, "Ir2": -1.04}, "mean_basin_volumes_Å3": {"Y": 14.2, "Ir": 19.2, "Si": 8.0}}, "ground_state": {"method": "r²SCAN", "program": "our DFT code", "energy_above_hull_meV_per_atom": 89, "magnetic_order": "none"}, "run_times": {"this_property": ["Our DFT code, r²SCAN single point with Bader charges (8 atoms, 720 k-points): 81 s on 4 vCPUs (Intel Xeon)."]}}